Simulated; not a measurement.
{"material": "amorphous La₃₁Zr₃₁Y₂₀Ta₁₈ oxide", "family": "amorphous high-κ oxides", "design": {"base": "Zr", "second": "La", "second_percent": 31, "third": "Y", "third_percent": 20, "fourth": "Ta", "fourth_percent": 18, "nitrogen": 0}, "nominal_atomic_percent": {"La": 10.93, "O": 64.73, "Ta": 6.35, "Y": 7.05, "Zr": 10.93}, "method": "One cell of this glass, which learned potentials quenched from the melt and DFT then relaxed. One cell's values scatter about the glass's. Springs kept the hot anions from pairing. So fast a quench leaves more disorder than a real glass has, and the composition may really crystallise or unmix. VASP then calculated the cells in r²SCAN+rVV10 at one k-point, without spin. A cell counts as relaxed if no force is over 0.15 eV/Å. A learned potential proposes how the ions follow a strain or a field, and directions in which it slides are pinned. That can leave one cell's modulus a fifth too high. The moduli are Voigt's averages, an upper bound. Neighbours are counted within 1.32 times the cation's usual distance to its three nearest anions, and their means are over the cations. The mean bond length averages each kind of bond's median. The formation energy is from the elements' crystals and molecules, whose runs had their own cutoff and k-meshes, with no correction. The electrons' responses are plain r²SCAN's. The spectrum is of independent electrons on a finer mesh, with the empty bands raised by HSE06's shift. Tauc's line is fitted where α is 30,000 to 200,000 per cm, and no gap is given where it ends well below the cells' lowest transitions. The index is at 633 nm, from ε∞ in a finite field, with that spectrum's dispersion.", "check_against_measurements": {"summary": "Against measurements on dense films and bulk glasses of oxides and oxynitrides, this method's mean error, and its root-mean-square error in a change, were: density 1% low and 5% (45 cases); Young's modulus 18% low and 21% (29 cases); index 1% high and 3% (34 cases); dielectric constant κ 3% low and 37% (76 cases); Tauc gap 13% low and 23% (31 cases, and 1 with no value). Over amorphous materials of all sorts, they were 1% high and 2% for 50 bond lengths, and 1% high and 13% for 53 coordination numbers. No formation energy or thermal conductivity was compared.", "properties": {"density": {"bar": "met", "least_change_taken_as_resolved": "12%"}, "Young's modulus": {"bar": "missed, with an error in a change of 21% (23% among films), against a bar of 11% and 64% for predicting no change", "least_change_taken_as_resolved": "26%"}, "refractive index": {"bar": "missed, with an error in a change of 4.1% among films, against a bar of 3.5% and 19% for predicting no change", "least_change_taken_as_resolved": "7%"}, "dielectric constant κ": {"bar": "missed, with an error in a change of 37% (45% among films), against a bar of 15% and 90% for predicting no change", "least_change_taken_as_resolved": "57%"}, "Tauc gap": {"bar": "missed, with an error in a change of 23%, against a bar of 9% and 39% for predicting no change", "least_change_taken_as_resolved": "26%"}, "mean bond length": {"bar": "missed, with an error in a change of 2.7% among films, against a bar of 2% and 22% for predicting no change", "least_change_taken_as_resolved": "4%"}, "mean coordination number": {"bar": "missed, with an error in a change of 13% (15% among films), against a bar of 10% and 69% for predicting no change", "least_change_taken_as_resolved": "17%"}}}, "known_limit": "In the comparison with measurements, five of nine films with much La or Zr had a calculated κ of 1.6 to 1.8 times the measured one, though two of LaLuO₃ had a third too little. So a rise in κ that comes from adding either may not be real.", "atoms_in_the_cell": {"La": 11, "O": 64, "Ta": 6, "Y": 7, "Zr": 11}, "density_g_per_cm3": 6.277, "youngs_modulus_gpa": 116.041, "mean_coordination": 6.6, "mean_bond_length_angstrom": 2.277, "formation_energy_ev_per_atom": -3.656, "bulk_modulus_gpa": 103.393, "shear_modulus_gpa": 44.191, "failures": [], "structure_from_the_learned_potential": {"cubic_cell_side_angstrom": 11.183, "positions_angstrom": {"La": [[9.881, 5.873, 2.818], [0.442, 3.098, 4.579], [3.742, 2.792, 10.274], [0.219, 9.778, 4.607], [9.301, 6.216, 10.107], [1.801, 6.611, 10.505], [3.553, 8.02, 7.105], [7.856, 7.171, 6.483], [8.919, 1.039, 2.71], [4.475, 3.211, 3.169], [0.183, 3.339, 10.898]], "O": [[10.198, 7.223, 4.974], [1.085, 10.411, 0.932], [3.528, 9.839, 8.551], [9.432, 9.895, 2.399], [7.541, 5.867, 4.477], [10.294, 2.014, 6.693], [9.485, 3.562, 3.604], [2.034, 1.576, 0.258], [6.77, 6.875, 10.359], [0.496, 4.959, 6.14], [10.304, 1.807, 9.363], [8.216, 3.946, 6.529], [6.834, 5.657, 8.025], [3.938, 8.217, 2.89], [5.249, 4.988, 0.064], [0.366, 8.928, 6.854], [4.568, 0.541, 9.987], [6.261, 9.173, 0.421], [4.257, 10.426, 6.14], [6.845, 10.716, 9.641], [0.806, 10.49, 9.094], [10.753, 5.46, 0.525], [10.066, 7.021, 7.727], [9.345, 10.543, 5.125], [0.661, 5.064, 3.332], [2.084, 2.458, 2.827], [5.839, 8.701, 8.253], [3.952, 10.73, 1.304], [5.172, 2.119, 0.958], [4.328, 1.121, 4.348], [5.951, 3.466, 9.484], [4.179, 6.867, 9.603], [1.869, 2.088, 8.494], [5.471, 7.299, 5.904], [11.043, 8.042, 10.309], [6.501, 7.084, 2.116], [7.712, 1.319, 0.312], [6.887, 8.741, 4.082], [1.02, 8.249, 2.344], [2.903, 6.08, 1.205], [4.225, 4.625, 8.052], [5.716, 3.585, 5.148], [1.845, 7.484, 5.258], [2.115, 4.383, 10.014], [9.545, 10.257, 10.717], [9.593, 10.83, 7.999], [6.821, 10.796, 6.667], [7.842, 1.783, 8.17], [6.873, 3.585, 2.574], [11.141, 0.885, 3.593], [9.062, 7.699, 1.169], [1.735, 6.6, 7.871], [2.646, 2.901, 5.806], [2.097, 10.716, 3.239], [6.745, 10.875, 2.401], [7.622, 1.53, 4.754], [8.512, 8.43, 8.963], [10.892, 4.454, 8.729], [2.963, 8.658, 0.2], [1.556, 0.367, 6.142], [10.736, 1.658, 1.258], [4.259, 5.519, 3.648], [8.653, 3.944, 10.114], [4.579, 1.553, 7.351]], "Ta": [[3.317, 1.13, 5.927], [6.875, 8.696, 9.753], [1.207, 1.01, 2.012], [2.718, 9.37, 2.011], [0.338, 6.836, 6.356], [5.447, 5.465, 9.324]], "Y": [[2.286, 6.422, 3.246], [6.939, 3.464, 0.351], [4.778, 7.087, 0.742], [1.94, 4.304, 7.748], [5.972, 10.741, 4.64], [2.603, 10.669, 10.363], [6.082, 3.312, 7.264]], "Zr": [[5.737, 6.79, 4.004], [7.53, 8.883, 2.164], [8.677, 0.646, 9.81], [9.352, 3.365, 8.124], [0.464, 0.885, 7.898], [10.568, 9.142, 0.867], [10.54, 9.081, 8.572], [5.756, 0.234, 0.546], [5.196, 10.854, 8.099], [7.619, 3.74, 4.478], [8.57, 0.607, 6.383]]}}, "structure_relaxed_by_dft": {"cubic_cell_side_angstrom": 11.166, "positions_angstrom": {"La": [[9.879, 5.864, 2.801], [0.44, 3.086, 4.581], [3.749, 2.766, 10.219], [0.198, 9.74, 4.581], [9.284, 6.205, 10.067], [1.798, 6.578, 10.496], [3.547, 7.997, 7.104], [7.838, 7.271, 6.443], [8.891, 1.05, 2.699], [4.46, 3.198, 3.154], [0.184, 3.329, 10.876]], "O": [[10.189, 7.235, 4.952], [1.082, 10.395, 0.951], [3.503, 9.818, 8.546], [9.43, 9.869, 2.412], [7.529, 5.864, 4.489], [10.281, 2.021, 6.673], [9.473, 3.555, 3.588], [2.042, 1.57, 0.268], [6.767, 6.877, 10.343], [0.498, 4.956, 6.133], [10.29, 1.81, 9.342], [8.185, 3.907, 6.519], [6.869, 5.705, 8.014], [3.949, 8.199, 2.907], [5.267, 4.989, 0.056], [0.367, 8.923, 6.847], [4.566, 0.519, 9.983], [6.269, 9.169, 0.421], [4.225, 10.416, 6.136], [6.843, 10.702, 9.612], [0.798, 10.477, 9.094], [10.747, 5.446, 0.52], [10.054, 7.019, 7.711], [9.312, 10.487, 5.166], [0.666, 5.049, 3.331], [2.077, 2.454, 2.833], [5.827, 8.691, 8.222], [3.951, 10.695, 1.311], [5.151, 2.126, 0.957], [4.328, 1.123, 4.341], [5.944, 3.472, 9.456], [4.167, 6.849, 9.589], [1.877, 2.063, 8.457], [5.447, 7.321, 5.878], [11.035, 8.022, 10.297], [6.498, 7.067, 2.113], [7.695, 1.309, 0.324], [6.906, 8.712, 4.101], [1.009, 8.224, 2.365], [2.918, 6.068, 1.219], [4.236, 4.632, 8.004], [5.709, 3.565, 5.131], [1.856, 7.486, 5.26], [2.124, 4.358, 9.982], [9.526, 10.219, 10.703], [9.578, 10.825, 7.992], [6.792, 10.8, 6.656], [7.827, 1.784, 8.167], [6.872, 3.605, 2.559], [11.105, 0.881, 3.583], [9.051, 7.67, 1.169], [1.729, 6.592, 7.867], [2.65, 2.91, 5.786], [2.095, 10.706, 3.236], [6.726, 10.848, 2.42], [7.625, 1.536, 4.736], [8.501, 8.425, 8.91], [10.865, 4.474, 8.718], [2.934, 8.631, 0.208], [1.534, 0.374, 6.106], [10.713, 1.668, 1.247], [4.238, 5.491, 3.67], [8.64, 3.934, 10.108], [4.556, 1.552, 7.364]], "Ta": [[3.307, 1.124, 5.919], [6.872, 8.698, 9.729], [1.196, 1.005, 2.013], [2.716, 9.343, 2.022], [0.333, 6.838, 6.351], [5.467, 5.466, 9.297]], "Y": [[2.285, 6.406, 3.259], [6.926, 3.458, 0.355], [4.783, 7.083, 0.727], [1.952, 4.303, 7.72], [5.944, 10.702, 4.631], [2.588, 10.647, 10.355], [6.058, 3.29, 7.245]], "Zr": [[5.724, 6.768, 3.992], [7.529, 8.861, 2.173], [8.663, 0.642, 9.799], [9.339, 3.359, 8.109], [0.459, 0.867, 7.868], [10.558, 9.113, 0.877], [10.52, 9.073, 8.574], [5.746, 0.226, 0.57], [5.177, 10.829, 8.095], [7.614, 3.75, 4.473], [8.545, 0.623, 6.369]]}}, "run_times": ["melt and quench on the learned potential PET-MAD-S 1.6 (with VASP's single points, to correct its pressure), 6 runs (96 to 100 atoms): 5,283 to 7,937 s each on 4 vCPUs (AMD EPYC, Intel Xeon).", "r²SCAN+rVV10 relaxation in VASP, 6 runs (96 to 100 atoms): 491 to 1,567 s each on 16 vCPUs (AMD EPYC, Intel Xeon).", "r²SCAN response to a field in VASP, 4 runs (99 to 100 atoms): 3,321 to 5,144 s each on 16 vCPUs (AMD EPYC, Intel Xeon).", "r²SCAN+rVV10 force constants in VASP, 4 runs (99 to 100 atoms): 675 to 1,147 s each on 16 vCPUs (AMD EPYC).", "r²SCAN+rVV10 elastic constants in VASP, 5 runs (96 to 100 atoms): 981 to 1,825 s each on 16 vCPUs (AMD EPYC, Intel Xeon).", "HSE06 levels in VASP, 4 runs (99 to 100 atoms): 418 to 661 s each on 16 vCPUs (AMD EPYC).", "r²SCAN optical spectrum in VASP, 4 runs (99 to 100 atoms): 1,320 to 1,653 s each on 16 vCPUs (AMD EPYC, Intel Xeon).", "r²SCAN response to a field in VASP (again, by damped steps, as the Born charges had missed their sum rule) (99 atoms): 3,308 s on 16 vCPUs (AMD EPYC).", "r²SCAN+rVV10 elastic constants in VASP, with no result: 2,254 s on 16 vCPUs (Intel Xeon)."]}